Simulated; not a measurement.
{"formula": "Y6C2PTe3", "space_group": "C2/m", "property": "orbital make-up of the electronic states", "method": {"name": "r²SCAN, with Löwdin's projections of the states", "program": "our DFT code", "known_error": "In our tests on 61 crystals, our DFT code and VASP agreed within 0.05 eV on a centre and 1 point on a share nine times in ten, but another choice of orbitals often changes a share by 10 to 60% of itself, and typically moves a centre by 0.1 eV, or by 0.3 for an early metal's d and 0.7 for a metal's p."}, "notes": ["Our DFT code projects the states on free atoms' orbitals, made orthogonal by Löwdin's method, and our own script averages over energy, so counts and shares are approximate.", "A shell's centre is the mean energy of the middle 80% of its filled states, over all its element's atoms, and its marks are the means around their 10% and 90% points. Its count includes its share of the bonds, so a formally empty shell has one too.", "Energies are from the Fermi level, and states are counted down to −17 eV. A shell may have gaps between its marks, so its centre is a mean and needn't be a level. Weight in a distant band can pull a mark far out, and the centre too.", "Densities of states are of both spins, and are converged to about 5%, except beside narrow peaks and in dips. Those at the Fermi level are averaged over about 0.1 eV, so beside a steep edge they take in its tail.", "The rest of the states lies in shells that aren't named, such as most elements' outer s, or in no orbital, as between the atoms. Most metals' empty p shells aren't projected on, so their neighbours' counts and shares take in part of that weight.", "The d shell of Y is wide enough to take in part of the neighbours' states, so its weight in the filled states and at the Fermi level can be too high.", "These states are calculated without spin–orbit coupling, which would split Te 5p."], "structure": {"cell": {"a": 6.849, "b": 11.849, "c": 7.341, "beta": 108.14}, "sites": [["Y", "4i", 0.2918, 0, 0.8068], ["Y", "8j", 0.2434, 0.1784, 0.1967], ["C", "4g", 0, 0.3328, 0], ["P", "2a", 0, 0, 0], ["Te", "2d", 0, 0.5, 0.5], ["Te", "4h", 0, 0.1603, 0.5]], "relaxed_in": "r²SCAN", "starting_structure": "a calculated one from the Alexandria database"}, "values": {"filled_shells": {"Y 4d": {"electrons_per_atom": 1.9, "centre_eV": null, "lower_mark_eV": null, "upper_mark_eV": -1.2}, "C 2p": {"electrons_per_atom": 3.4, "centre_eV": -2.01, "lower_mark_eV": -2.9, "upper_mark_eV": -1.6}, "P 3p": {"electrons_per_atom": 4.0, "centre_eV": -3.11, "lower_mark_eV": null, "upper_mark_eV": -2.1}, "Te 5s": {"electrons_per_atom": 1.6, "centre_eV": -11.97, "lower_mark_eV": -12.5, "upper_mark_eV": -11.0}, "Te 5p": {"electrons_per_atom": 4.6, "centre_eV": -3.56, "lower_mark_eV": null, "upper_mark_eV": -1.8}}, "states_at_the_fermi_level_per_eV_per_atom": 0.24, "mean_states_per_eV_per_atom_in_ranges_from_the_fermi_level": {"−1.5 to 0 eV": 0.12, "−0.3 to 0 eV": 0.18, "0 to 0.3 eV": 0.28, "0 to 1.5 eV": 0.35}, "shares_at_the_fermi_level_percent": {"Y 4d": 85, "Te 5p": 6, "C 2p": 4, "P 3p": 1, "the rest": 4}, "states_at_the_fermi_level_per_eV_per_atom_of_its_element": {"Y 4d": 0.41, "C 2p": 0.054, "P 3p": 0.027, "Te 5s": 0.002, "Te 5p": 0.056}}, "ground_state": {"method": "r²SCAN", "program": "our DFT code", "energy_above_hull_meV_per_atom": 8, "magnetic_order": "none"}, "notes_on_the_results": {"notes": ["Part of Y 4d lies far down, among the s bands, which pull its lower mark down to −9.3 eV, and can pull its centre too, which comes out at −3.29 eV, so neither is given as a value.", "Part of P 3p lies far down, among the s bands, which pull its lower mark down to −4.5 eV, so that isn't given as a value.", "Part of Te 5p lies far down, among the s bands, which pull its lower mark down to −5.0 eV, so that isn't given as a value.", "Within 1.5 eV of the Fermi level the density of states, per eV and atom and averaged over about 0.1 eV, is highest (0.65) at the upper end of that range. Within 1.5 eV of the Fermi level it is lowest (0.033) at −0.75 eV."]}, "run_times": {"this_property": ["Our DFT code, r²SCAN single point with density of states (12 atoms, 180 k-points, 1,440-point k-mesh for the density of states): 48 s on 16 vCPUs (AMD EPYC)."]}}